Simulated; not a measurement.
{"formula": "BaIn2Sn", "space_group": "P2_1/m", "property": "band gap", "method": {"name": "HSE06, without phonons or spin–orbit coupling", "program": "dft", "known_error": "In our tests HSE06 closed several narrow gaps, of up to 0.3 eV, and an optical one of 0.75 eV. A zero can also be false where the real crystal has a lower symmetry."}, "values": {"band_gap_eV": 0.0, "band_gap_with_spin_orbit_eV": null}, "structure": {"cell": {"a": 5.368, "b": 4.927, "c": 10.312, "beta": 103.97}, "sites": [["Ba", "2e", 0.1018, 0.25, 0.215], ["In", "2e", 0.5469, 0.25, 0.9422], ["In", "2e", 0.7476, 0.25, 0.5103], ["Sn", "2e", 0.3207, 0.25, 0.6578]], "relaxed_in": "r²SCAN", "starting_structure": "a calculated one from the Alexandria database"}, "ground_state": {"method": "r²SCAN", "program": "dft", "energy_above_hull_meV_per_atom": 55, "band_gap_eV": 0.0, "band_gap_with_spin_orbit_eV": 0.0, "magnetic_order": "none"}, "notes_on_the_results": {"notes": ["HSE06 with spin–orbit coupling wasn't run, since so plain a metal would have no gap with it either."]}, "run_times": {"this_property": ["HSE06 single point with band energies (8 atoms, 80 k-points, bands at 11 k-points): 27 s on 16 vCPUs (AMD EPYC)."]}}